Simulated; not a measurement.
{"formula": "KAcSiS4", "space_group": "P2_1/m", "property": "electric field gradients and quadrupole couplings", "method": {"name": "r²SCAN+rVV10", "program": "dft", "known_error": "In our tests on 74 crystals, 83 quadrupole couplings of various elements lay typically 10% from the measured ones, and within 25% four times in five, though small ones can be far off."}, "notes": ["The gradients are for atoms at rest. Vzz is the tensor's principal value of largest size. A coupling is the size of eQVzz/h, for the isotope's tabulated quadrupole moment Q (Stone, IAEA, INDC(NDS)-0833, 2021). A site's number counts its element's sites in the structure's order.", "We haven't compared a gradient at Ac with measurement, so the known error doesn't cover it.", "The values leave out spin–orbit coupling.", "The remaining notes are on the crystal's structure and ground state.", "The gap in r²SCAN+rVV10 is typically 20 to 30% too narrow, by our tests."], "caution": "Some of these results are doubtful; see the notes after them.", "structure": {"cell": {"a": 6.686, "b": 6.636, "c": 8.691, "beta": 107.13}, "sites": [["K", "2e", 0.2169, 0.25, 0.4315], ["Ac", "2e", 0.2669, 0.25, 0.9488], ["Si", "2e", 0.7047, 0.25, 0.8003], ["S", "2e", 0.8723, 0.25, 0.0536], ["S", "2e", 0.9028, 0.25, 0.653], ["S", "4f", 0.4993, 0.0016, 0.2411]], "relaxed_in": "r²SCAN+rVV10", "starting_structure": "a calculated one from the Alexandria database"}, "values": {"sites": {"K": {"Vzz_1e21_V_per_m2": 0.8, "asymmetry": 0.8, "Vzz_axis": "at 77° to its shortest bond (to S)", "isotope": "39K", "quadrupole_coupling_size_MHz": 1.16, "highest_NQR_line_MHz": 0.641}, "Ac": {"Vzz_1e21_V_per_m2": -17.5, "asymmetry": 0.76}, "Si": {"Vzz_1e21_V_per_m2": -1.32, "asymmetry": 0.96}, "S1": {"Vzz_1e21_V_per_m2": 8.51, "asymmetry": 0.16, "isotope": "33S", "quadrupole_coupling_size_MHz": 14.3, "highest_NQR_line_MHz": 7.17}, "S2": {"Vzz_1e21_V_per_m2": 10.6, "asymmetry": 0.01, "isotope": "33S", "quadrupole_coupling_size_MHz": 17.8, "highest_NQR_line_MHz": 8.88}, "S3": {"Vzz_1e21_V_per_m2": 8.59, "asymmetry": 0.07, "isotope": "33S", "quadrupole_coupling_size_MHz": 14.4, "highest_NQR_line_MHz": 7.21}}}, "ground_state": {"method": "r²SCAN+rVV10", "program": "dft", "energy_above_hull_meV_per_atom": 0, "magnetic_order": "none"}, "notes_on_the_results": {"notes": ["Where the asymmetry is near 1, Vzz's sign and axis say little."]}, "run_times": {"this_property": ["r²SCAN+rVV10 single point with electric field gradients (14 atoms, 120 k-points): 20 s on 16 vCPUs (Intel Xeon)."]}}